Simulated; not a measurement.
{"formula": "Sr3ScRhO6", "space_group": "R-3c", "property": "core-level binding energy in X-ray photoemission", "of": {"line": "Sr 3d5/2"}, "method": {"name": "HSE06 without the valence electrons' spin–orbit coupling, with a core electron taken out of one atom in a supercell of 44 atoms, and the valence electrons relaxed (ΔSCF)", "program": "dft", "known_error": "In our tests without moments, this calculation in HSE06 put 15 measured lines of elements past Ti too low by 0.4 to 2.8 eV, so only differences between one element's crystals should be set against measurements."}, "notes": ["The hole leaves the supercell charged. The DFT code adds 0.55 eV for its periodic images, with the electrons' permittivity of 4.1 to 5.2 that it gives in r²SCAN.", "Counted from the valence band's top, an energy tells as much of that top as of the atom's charge, and a spectrum that is counted from the Fermi level would lie higher.", "The energies are the calculation's own, with no measured line to set their scale. In the supercell, the DFT code's search for a lower state of the electrons was off. Satellites, vibrations and surfaces are left out.", "The remaining notes are on the crystal's structure and ground state.", "In our tests on compounds of Rh, Ir, Pd, Pt or Au with oxygen or a halogen, the gap in r²SCAN was typically 30 to 50% narrower than HSE06's, which may itself be too wide."], "values": {"binding_energy_from_the_valence_band_top_eV": 130.37, "counted_from": "the valence band's top"}, "structure": {"cell": {"a": 9.681, "c": 11.036}, "sites": [["Sr", "18e", 0.3695, 0, 0.25], ["Sc", "6a", 0, 0, 0.25], ["Rh", "6b", 0, 0, 0], ["O", "36f", 0.0206, 0.1733, 0.381]], "relaxed_in": "r²SCAN", "starting_structure": "a calculated one from the Materials Project"}, "ground_state": {"method": "r²SCAN", "program": "dft", "energy_above_hull_meV_per_atom": 0, "magnetic_order": "none"}, "notes_on_the_results": {"notes": ["The same calculation in plain r²SCAN gives 132.58 eV. Part of that difference is the core's own, and alike in all of the element's crystals."]}, "run_times": {"this_property": ["HSE06 single point (22 atoms, 18 k-points): 17 s on 16 vCPUs (AMD EPYC).", "r²SCAN DFPT permittivity and Born charges with their ground state (22 atoms, 80 k-points, 80-point k-mesh for the density and further k-points of its own for the field's response): 12 s on 16 vCPUs (AMD EPYC).", "pydefect, image-charge correction: 1 s on 4 vCPUs (Intel Xeon).", "HSE06 ΔSCF core-level binding energy from a ground state and a spin-polarised core-hole run (44 atoms, 9 k-points): 6.3 min on 16 vCPUs (AMD EPYC).", "r²SCAN single point (22 atoms, 18 k-points): 4 s on 4 vCPUs (AMD EPYC).", "r²SCAN ΔSCF core-level binding energy from a ground state and a spin-polarised core-hole run (44 atoms, 9 k-points): 22 s on 16 vCPUs (AMD EPYC).", "Together these used 1.9 vCPU-hours."]}}